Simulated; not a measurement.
{"formula": "FrBaNbS4", "space_group": "P2_1/m", "property": "relaxed structure and formation energy", "method": {"name": "r²SCAN+rVV10", "program": "dft", "known_error": "On compounds with a large volume per atom in our tests, it missed measured formation enthalpies by 0.06 eV per atom and volumes by 1.7% on average."}, "notes": ["The values with spin–orbit coupling rest on a further run, with no atom moved. All the others leave it out.", "The hull is built from a list of measured and predicted phases of these elements, in the same method. Most of those were relaxed by a learned potential and then loosely by DFT, which in a few left the potential's cell as it was.", "A label such as S1 counts that element's sites, in the structure's order.", "Our list of phases has no other structure of this formula, so none was compared.", "Nearly all the compounds of Fr from which the hull is built are copies of like elements' compounds, so a missing competing phase is likelier than usual.", "Francium has no stable isotope, so this crystal is radioactive.", "The gap in r²SCAN+rVV10 is typically 20 to 30% too narrow, by our tests."], "caution": "Some of these results are doubtful; see the notes after them.", "values": {"formation_energy_eV_per_atom": -1.688, "energy_above_hull_meV_per_atom": 0, "band_gap_eV": 2.57, "gap_is_direct": false, "least_direct_gap_eV": 2.68, "density_g_per_cm3": 4.29, "volume_Å3_per_atom": 32.17, "magnetic_order": "none", "formation_energy_with_spin_orbit_eV_per_atom": -1.688, "band_gap_with_spin_orbit_eV": 2.57, "least_direct_gap_with_spin_orbit_eV": 2.67, "dimensions_of_bonding": 3, "is_polar": false, "nearest_neighbours_Å": {"Nb–S": 2.26, "Ba–S": 3.18, "Fr–S": 3.58}, "neighbours": {"Fr": "10 S at 3.58 to 4.21 Å and 1 Nb at 4.20 Å [1 more S at 4.79 Å]", "Ba": "9 S at 3.18 to 3.70 Å and 1 Nb at 3.65 Å", "Nb": "4 S (1 at 2.26, 2 at 2.27 and 1 at 2.29 Å) [NbS₄ tetrahedron, angles 106 to 113°]", "S1": "1 Nb at 2.29 Å, 4 Ba (1 at 3.19, 2 at 3.65 and 1 at 3.70 Å) and 1 Fr at 3.58 Å", "S2": "1 Nb at 2.26 Å, 1 Ba at 3.18 Å and 3 Fr (2 at 3.63 and 1 at 3.67 Å)", "S3": "1 Nb at 2.27 Å, 2 Ba at 3.21 and 3.40 Å and 3 Fr (1 at 3.76, 1 at 3.98 and 1 at 4.21 Å)"}, "lowest_mixture_of_other_formulas": [{"formula": "Fr3NbS4", "space_group": "Pnma", "share_of_atoms": 0.381, "formation_energy_eV_per_atom": -1.467, "structure_is_by_analogy": true}, {"formula": "Ba8Nb7S24", "space_group": "P2_1/c", "share_of_atoms": 0.371, "formation_energy_eV_per_atom": -1.746, "structure_is_from": "the Materials Project"}, {"formula": "Ba3Nb2S9", "space_group": "P2_1/c", "share_of_atoms": 0.2, "formation_energy_eV_per_atom": -1.677, "structure_is_by_analogy": true}, {"formula": "BaS", "space_group": "Fm-3m", "share_of_atoms": 0.048, "formation_energy_eV_per_atom": -2.448, "structure_is_from": "the Materials Project"}], "energy_above_that_mixture_meV_per_atom": -28}, "structure": {"cell": {"a": 6.778, "b": 7.062, "c": 10.08, "beta": 111.02}, "sites": [["Fr", "2e", 0.1509, 0.25, 0.4122], ["Ba", "2e", 0.2833, 0.25, 0.973], ["Nb", "2e", 0.6707, 0.25, 0.7976], ["S", "2e", 0.8559, 0.25, 0.0374], ["S", "2e", 0.8962, 0.25, 0.6777], ["S", "4f", 0.5441, 0.0068, 0.2495]], "relaxed_in": "r²SCAN+rVV10", "before_relaxation": {"source": "a guess, made by putting other elements into another crystal's structure, with its cell estimated from like compounds, by learned potentials and a fit to DFT's volumes", "space_group": "P2_1/m", "cell": {"a": 7.359, "b": 7.074, "c": 9.65, "beta": 106.93}, "sites": [["Fr", "2e", 0.2203, 0.25, 0.436], ["Ba", "2e", 0.2624, 0.25, 0.9482], ["Nb", "2e", 0.7062, 0.25, 0.8135], ["S", "2e", 0.8831, 0.25, 0.0529], ["S", "2e", 0.9005, 0.25, 0.6657], ["S", "4f", 0.4942, 0.0051, 0.2265]]}}, "notes_on_the_results": {"notes": ["DFT reaches this structure both by itself and after a learned potential has taken the relaxation's first steps. No distortion of lower symmetry was looked for, except any that an order of spins or orbitals brings, so the crystal may be unstable against one.", "The crystal's relaxation moved far from the starting structure.", "Through its 9 S, Ba shares faces with 2 Ba and 1 Nb, edges with 2 Ba and 3 Nb, and corners with 4 Ba. Through its 4 S, Nb shares a face with 1 Ba, and edges with 3 Ba. That count leaves out Fr.", "The formation energy is relative to bcc Fr (a calculated form, as the solid has never been made), bcc Ba, bcc Nb and orthorhombic S₈.", "No moments survive from a start with parallel spins.", "The band gap is indirect, from the zone-boundary point k = (0.5, 0, −0.5) to a point near k = (0.07, 0, −0.26). The least direct gap lies at a point near k = (0.32, 0, −0.32). Here k is in the reciprocal axes of the conventional cell."]}, "run_times": {"relaxation_and_ground_state": ["The learned potential PET-MAD, first guess at the structure, which DFT may not use (14 atoms): 16 s on 4 vCPUs (AMD EPYC).", "r²SCAN+rVV10 single point, 3 runs (14 atoms): from 45 s (18 k-points) to 2.2 min (24 k-points, spin-polarised) on 4 vCPUs (Intel Xeon), summing to 4.9 min.", "r²SCAN+rVV10 single point (14 atoms, 90 k-points): 25 s on 16 vCPUs (Intel Xeon).", "r²SCAN+rVV10 relaxation, 3 runs (14 atoms): from 18 s (18 k-points, 2 steps) to 3.1 min (18 k-points, 13 steps) on 16 vCPUs (Intel Xeon), summing to 5.8 min.", "r²SCAN+rVV10 single point with band energies, 3 runs (14 atoms, 24 k-points): from 13 s (bands at 40 k-points) to 31 s (bands at 76 k-points) on 16 vCPUs (Intel Xeon), summing to 69 s.", "r²SCAN+rVV10 single point with band energies (14 atoms, 24 k-points, bands at 10 k-points): 62 s on 4 vCPUs (Intel Xeon).", "r²SCAN+rVV10+SOC single point with band energies (14 atoms, 18 k-points, bands at 15 k-points): 98 s on 16 vCPUs (Intel Xeon).", "Together these used 2.8 vCPU-hours."]}}